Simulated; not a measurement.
{"material": "amorphous Sc₀.₆Si₀.₄O₁.₀₃N₀.₄₄ on Si", "family": "amorphous insulators on silicon, germanium and other cubic channels", "design": {"channel": "Si", "host": "Sc", "guest": "Si", "share": 0.4, "nitrogen": 0.3}, "what": "one periodic stack of amorphous Sc₀.₆Si₀.₄O₁.₀₃N₀.₄₄ and Si(001), with two interfaces", "formula": "Sc31N27O64Si109", "method": "A stack is periodic, with two abrupt interfaces on Si(001), and has no native oxide, interlayer, hydrogen or fixed charge. The insulator has just enough extra anions to take the electrons of the faces' cut bonds. The insulator was melted and quenched between the faces by the learned potential PET-MAD, with every mass set to 25 u, under restraints that keep the channel whole, its back bonds free of anions, the anions apart and the film unpolarised. Then r²SCAN relaxed it for up to about eight steps at one k-point, with the channel's inner planes held, and lined up the two sides by the potentials at their atoms. The insulator's edges are medians over 6 cells of the glass alone, which PET-MAD quenched and r²SCAN relaxed. They are from PBE0 with 1/ε∞ of exact exchange, in one snapshot of PET-MAD's zero-point and 300 K vibrations. The channel's edges are HSE06's at r²SCAN's lattice, with the valence edge raised as spin–orbit coupling raises r²SCAN's. The code is our DFT code, but for the channel's lattice and spin–orbit shift and the glass's ε∞, which are VASP's.", "check_against_measurements": {"summary": "This method failed its check, against internal photoemission from one group on 12 channels and photoemission from seven groups on silicon. Between channels, a change in the insulator's conduction edge over the channel's valence edge was 0.68 eV off (root mean square), where 0.5 was allowed and predicting no change gives 0.70. A change of insulator was 0.69 eV off for electrons, against 0.64, and 0.87 for holes, against 0.92. Without silica, both were about twice as far off as predicting no change. Against internal photoemission, the conduction edges of insulators other than silica lay 0.5 eV too low on silicon, on average, and 0.5 eV too high on germanium. Barriers for holes were 0.7 eV too high on average, and Al₂O₃'s and HfO₂'s on silicon 0.9 to 2.3 eV too high. Nine of the alloy channels weren't compared, SiGe among them. The channel's gap, which the barrier for electrons subtracts, is unchecked, as are the density, the permittivity and the bonds.", "properties": {}}, "caveats": ["The potential feels no long-range field, and it sets where the ions near the interface end up, and so the interface's dipole. Melting eight pairs again in r²SCAN moved their mean barriers by up to 0.7 eV, and the standard errors leave that out.", "A stack has a gap if r²SCAN gives it over 0.3 eV at its one k-point. The others are averaged in, and the mean is unsound if they are the majority.", "By our own rule, a cell is partly crystallised if its cations' strongest Bragg peak is over half a perfect crystal's. Glassy ones have 0.15 to 0.4 of it, and some lie between.", "The hybrid's gaps of these glasses can miss those of real films by about 2 eV either way. Silica's is 9.9 eV against a measured 8.9 (Afanas'ev and Stesmans, 2000)."], "against_photoemission": "This very pair wasn't compared. In the check's Sc₂O₃ on Si, the insulator's conduction edge over the channel's valence edge is 0.33 eV below one group's measured value, and the barrier for holes is 0.51 eV above what follows from that group's gap of the insulator. Nitrogen moves the valence edge, and this design may miss by another amount.", "this_stack": {"electron_barrier_ev": 2.342, "hole_barrier_ev": 1.826, "r2scan_gap_at_one_k_point_ev": 0.266}, "mean_of_all_stacks": {"electron_barrier_ev": 1.802, "hole_barrier_ev": 2.37, "percent_with_a_gap": 80.0}, "partly_crystallised": false, "strongest_bragg_peak_of_the_cations": 0.222, "mean_atom_of_the_channel_faces": {"bonds_to_insulator_anions": 1.875, "bonds_to_insulator_cations": 0.125, "bonds_along_the_face": 0.125, "share_with_under_four_bonds": 0.0}, "largest_force_left_ev_angstrom": 0.12, "quench_ps": 13.8, "structure_from_learned_potential": {"lattice_angstrom": [[10.88, 0.0, 0.0], [0.0, 10.88, 0.0], [0.0, 0.0, 31.267]], "sites_fractional": [["Si", 0.0202, 0.008, 0.4346], ["Si", 0.2033, 0.2378, 0.4327], ["Si", 0.0199, 0.5214, 0.4261], ["Si", 0.2244, 0.7213, 0.4368], ["Si", 0.5124, 0.0297, 0.4427], ["Si", 0.7336, 0.2334, 0.4433], ["Si", 0.5589, 0.5624, 0.4375], ["Si", 0.7207, 0.7256, 0.4319], ["Si", 0.1182, 0.3752, 0.3836], ["Si", 0.3715, 0.1338, 0.3961], ["Si", 0.133, 0.8728, 0.3911], ["Si", 0.3838, 0.6288, 0.3952], ["Si", 0.6326, 0.3846, 0.3981], ["Si", 0.8712, 0.1235, 0.3951], ["Si", 0.6166, 0.8832, 0.3945], ["Si", 0.8713, 0.632, 0.3882], ["Si", 0.9908, 0.2439, 0.3466], ["Si", 0.2557, 0.0038, 0.3493], ["Si", 0.0021, 0.7552, 0.3473], ["Si", 0.2588, 0.5024, 0.3485], ["Si", 0.5009, 0.2579, 0.3519], ["Si", 0.7484, 0.9999, 0.3497], ["Si", 0.4996, 0.7545, 0.3491], ["Si", 0.7503, 0.4985, 0.3482], ["Si", 0.125, 0.125, 0.3045], ["Si", 0.375, 0.375, 0.3045], ["Si", 0.125, 0.625, 0.3045], ["Si", 0.375, 0.875, 0.3045], ["Si", 0.625, 0.125, 0.3045], ["Si", 0.875, 0.375, 0.3045], ["Si", 0.625, 0.625, 0.3045], ["Si", 0.875, 0.875, 0.3045], ["Si", 0.0, 0.0, 0.261], ["Si", 0.25, 0.25, 0.261], ["Si", 0.0, 0.5, 0.261], ["Si", 0.25, 0.75, 0.261], ["Si", 0.5, 0.0, 0.261], ["Si", 0.75, 0.25, 0.261], ["Si", 0.5, 0.5, 0.261], ["Si", 0.75, 0.75, 0.261], ["Si", 0.125, 0.375, 0.2175], ["Si", 0.375, 0.125, 0.2175], ["Si", 0.125, 0.875, 0.2175], ["Si", 0.375, 0.625, 0.2175], ["Si", 0.625, 0.375, 0.2175], ["Si", 0.875, 0.125, 0.2175], ["Si", 0.625, 0.875, 0.2175], ["Si", 0.875, 0.625, 0.2175], ["Si", 0.0, 0.25, 0.174], ["Si", 0.25, 0.0, 0.174], ["Si", 0.0, 0.75, 0.174], ["Si", 0.25, 0.5, 0.174], ["Si", 0.5, 0.25, 0.174], ["Si", 0.75, 0.0, 0.174], ["Si", 0.5, 0.75, 0.174], ["Si", 0.75, 0.5, 0.174], ["Si", 0.125, 0.125, 0.1305], ["Si", 0.375, 0.375, 0.1305], ["Si", 0.125, 0.625, 0.1305], ["Si", 0.375, 0.875, 0.1305], ["Si", 0.625, 0.125, 0.1305], ["Si", 0.875, 0.375, 0.1305], ["Si", 0.625, 0.625, 0.1305], ["Si", 0.875, 0.875, 0.1305], ["Si", 0.0035, 0.9926, 0.0868], ["Si", 0.2566, 0.251, 0.0875], ["Si", 0.0035, 0.4951, 0.0884], ["Si", 0.2575, 0.7467, 0.0816], ["Si", 0.4934, 0.0034, 0.0877], ["Si", 0.7508, 0.2486, 0.087], ["Si", 0.5056, 0.4983, 0.0812], ["Si", 0.7525, 0.7451, 0.0858], ["Si", 0.131, 0.3741, 0.045], ["Si", 0.3828, 0.1355, 0.0417], ["Si", 0.1269, 0.877, 0.0382], ["Si", 0.3847, 0.6218, 0.0324], ["Si", 0.6454, 0.3729, 0.0376], ["Si", 0.8715, 0.1148, 0.0463], ["Si", 0.6161, 0.8734, 0.0472], ["Si", 0.8754, 0.6058, 0.0431], ["Si", 0.0086, 0.2339, 0.007], ["Si", 0.2242, 0.0473, 0.9993], ["Si", 0.0049, 0.7175, 0.0002], ["Si", 0.2166, 0.5176, 0.9947], ["Si", 0.5342, 0.2382, 0.9947], ["Si", 0.7196, 0.0095, 0.0039], ["Si", 0.5333, 0.7546, 0.9919], ["Si", 0.8141, 0.447, 0.9909], ["O", 0.4614, 0.8585, 0.6535], ["N", 0.6057, 0.0719, 0.6424], ["O", 0.8468, 0.4878, 0.662], ["N", 0.0942, 0.121, 0.9817], ["O", 0.556, 0.3652, 0.5454], ["Si", 0.75, 0.0768, 0.9292], ["N", 0.6932, 0.261, 0.8155], ["O", 0.9156, 0.3368, 0.9838], ["O", 0.2492, 0.1091, 0.6773], ["O", 0.8375, 0.9767, 0.6274], ["N", 0.6918, 0.1107, 0.8808], ["Sc", 0.3028, 0.9192, 0.6949], ["Si", 0.6906, 0.6706, 0.5982], ["N", 0.9423, 0.6892, 0.6961], ["O", 0.0969, 0.4482, 0.6962], ["Si", 0.2252, 0.8828, 0.5942], ["O", 0.6803, 0.9873, 0.7822], ["Sc", 0.8265, 0.7042, 0.8293], ["O", 0.9245, 0.8489, 0.8089], ["Si", 0.8929, 0.8293, 0.5059], ["N", 0.6441, 0.1235, 0.9717], ["N", 0.472, 0.2886, 0.8611], ["N", 0.3008, 0.4013, 0.7437], ["N", 0.2409, 0.4524, 0.8437], ["Si", 0.1844, 0.3483, 0.5242], ["Sc", 0.0177, 0.7838, 0.7497], ["Si", 0.1496, 0.3706, 0.7404], ["Sc", 0.07, 0.0819, 0.7092], ["N", 0.2893, 0.7475, 0.5773], ["O", 0.0871, 0.8791, 0.5725], ["O", 0.1652, 0.9299, 0.7397], ["O", 0.6911, 0.5726, 0.5569], ["Sc", 0.5205, 0.1743, 0.9101], ["Sc", 0.7038, 0.2556, 0.5578], ["O", 0.4735, 0.84, 0.9543], ["O", 0.8531, 0.1951, 0.5907], ["O", 0.1785, 0.9241, 0.8323], ["Si", 0.5972, 0.3667, 0.8399], ["O", 0.8325, 0.9218, 0.5426], ["O", 0.1988, 0.8893, 0.6449], ["Si", 0.8043, 0.4617, 0.8907], ["Sc", 0.8344, 0.8376, 0.6739], ["N", 0.5335, 0.4539, 0.7985], ["O", 0.9682, 0.9321, 0.4757], ["O", 0.2907, 0.8296, 0.9021], ["O", 0.4516, 0.0113, 0.8913], ["O", 0.05, 0.9, 0.8974], ["O", 0.452, 0.5605, 0.5708], ["O", 0.2024, 0.3696, 0.6261], ["Sc", 0.3554, 0.3977, 0.5832], ["O", 0.605, 0.7903, 0.5827], ["Sc", 0.4239, 0.6951, 0.6208], ["Sc", 0.6614, 0.4708, 0.675], ["O", 0.894, 0.115, 0.9288], ["N", 0.7262, 0.454, 0.7387], ["O", 0.5208, 0.2822, 0.6943], ["Sc", 0.562, 0.8303, 0.7624], ["N", 0.8265, 0.7094, 0.6186], ["O", 0.9725, 0.2025, 0.668], ["Sc", 0.2647, 0.1444, 0.6122], ["O", 0.613, 0.104, 0.5536], ["Si", 0.6177, 0.5469, 0.7637], ["Sc", 0.3676, 0.4093, 0.9096], ["Si", 0.9232, 0.6151, 0.6466], ["O", 0.6642, 0.7069, 0.9693], ["O", 0.279, 0.7804, 0.4799], ["Si", 0.5521, 0.2193, 0.6471], ["Sc", 0.5513, 0.6227, 0.8484], ["Sc", 0.5415, 0.0699, 0.821], ["O", 0.9166, 0.7585, 0.9585], ["O", 0.4585, 0.195, 0.7769], ["O", 0.0914, 0.1327, 0.596], ["O", 0.1489, 0.2198, 0.7414], ["O", 0.4539, 0.0302, 0.71], ["Sc", 0.3764, 0.8487, 0.5248], ["Sc", 0.284, 0.82, 0.7881], ["Si", 0.7701, 0.779, 0.9408], ["Sc", 0.0591, 0.5298, 0.8265], ["N", 0.7904, 0.2697, 0.4942], ["O", 0.7374, 0.1477, 0.7211], ["Sc", 0.1179, 0.6565, 0.5586], ["N", 0.4496, 0.9919, 0.4894], ["O", 0.2393, 0.4525, 0.95], ["Si", 0.2904, 0.5987, 0.8517], ["Sc", 0.0111, 0.2868, 0.6086], ["O", 0.7773, 0.7779, 0.4771], ["Sc", 0.9637, 0.0087, 0.5808], ["N", 0.2895, 0.2562, 0.5488], ["O", 0.2168, 0.3316, 0.4728], ["O", 0.2981, 0.0079, 0.9558], ["N", 0.1585, 0.6853, 0.8538], ["N", 0.656, 0.679, 0.7931], ["Si", 0.7587, 0.0023, 0.737], ["Sc", 0.3569, 0.2062, 0.722], ["Si", 0.167, 0.8282, 0.8738], ["O", 0.7524, 0.7532, 0.8904], ["Si", 0.9251, 0.3402, 0.4986], ["O", 0.6016, 0.6065, 0.6353], ["O", 0.9033, 0.5478, 0.8641], ["O", 0.9372, 0.6275, 0.7832], ["O", 0.5285, 0.5777, 0.722], ["Sc", 0.6837, 0.9599, 0.5849], ["N", 0.9061, 0.9635, 0.7224], ["N", 0.0571, 0.5722, 0.6203], ["N", 0.4633, 0.3009, 0.9528], ["O", 0.433, 0.2452, 0.6172], ["O", 0.8458, 0.3197, 0.882], ["O", 0.9759, 0.7179, 0.5223], ["Si", 0.5615, 0.5133, 0.5396], ["Sc", 0.3347, 0.5956, 0.7306], ["Si", 0.3828, 0.9236, 0.9252], ["O", 0.041, 0.4181, 0.7721], ["O", 0.9411, 0.4349, 0.4604], ["O", 0.1159, 0.6286, 0.9842], ["O", 0.3913, 0.7867, 0.7344], ["N", 0.1231, 0.6129, 0.446], ["N", 0.6685, 0.897, 0.7051], ["O", 0.6709, 0.3056, 0.6333], ["Sc", 0.6379, 0.2787, 0.7536], ["O", 0.4524, 0.9193, 0.8037], ["Sc", 0.8043, 0.1469, 0.6559], ["O", 0.3796, 0.6634, 0.8137], ["Si", 0.1648, 0.4992, 0.6512], ["N", 0.7698, 0.935, 0.955], ["Si", 0.7946, 0.2049, 0.8522], ["Sc", 0.3666, 0.3566, 0.8062], ["Si", 0.5499, 0.963, 0.6768], ["Sc", 0.9989, 0.9845, 0.8379], ["O", 0.8005, 0.4973, 0.9419], ["O", 0.5361, 0.5481, 0.4897], ["Sc", 0.9138, 0.5158, 0.7315], ["O", 0.1815, 0.6833, 0.7563], ["N", 0.0297, 0.3242, 0.5352], ["O", 0.9102, 0.1354, 0.8313], ["O", 0.2943, 0.5773, 0.6618], ["Sc", 0.9841, 0.9783, 0.9528], ["O", 0.2148, 0.4877, 0.5424], ["N", 0.3239, 0.9947, 0.5729], ["O", 0.1111, 0.1244, 0.4484], ["N", 0.6613, 0.4807, 0.8703], ["O", 0.4021, 0.5874, 0.8886], ["Sc", 0.4274, 0.12, 0.5376], ["O", 0.621, 0.1357, 0.4497]]}, "structure_after_r2scan": {"lattice_angstrom": [[10.88, 0.0, 0.0], [0.0, 10.88, 0.0], [0.0, 0.0, 31.267]], "sites_fractional": [["Si", 0.0169, 0.0058, 0.4354], ["Si", 0.2014, 0.2327, 0.4338], ["Si", 0.0179, 0.5171, 0.4274], ["Si", 0.2253, 0.7188, 0.4395], ["Si", 0.5104, 0.023, 0.4433], ["Si", 0.7296, 0.2274, 0.4437], ["Si", 0.5569, 0.5615, 0.4389], ["Si", 0.717, 0.7211, 0.4326], ["Si", 0.119, 0.3709, 0.3842], ["Si", 0.3701, 0.1304, 0.3965], ["Si", 0.132, 0.8714, 0.3923], ["Si", 0.3826, 0.6246, 0.3952], ["Si", 0.6294, 0.3823, 0.3988], ["Si", 0.8694, 0.1212, 0.395], ["Si", 0.6156, 0.8789, 0.3943], ["Si", 0.8691, 0.6304, 0.3888], ["Si", 0.9899, 0.2427, 0.347], ["Si", 0.2538, 0.0018, 0.3497], ["Si", 0.0016, 0.7534, 0.3486], ["Si", 0.2567, 0.5008, 0.3492], ["Si", 0.4993, 0.2558, 0.3525], ["Si", 0.7467, 0.9974, 0.35], ["Si", 0.4974, 0.752, 0.3489], ["Si", 0.7488, 0.4964, 0.3485], ["Si", 0.125, 0.125, 0.3045], ["Si", 0.375, 0.375, 0.3045], ["Si", 0.125, 0.625, 0.3045], ["Si", 0.375, 0.875, 0.3045], ["Si", 0.625, 0.125, 0.3045], ["Si", 0.875, 0.375, 0.3045], ["Si", 0.625, 0.625, 0.3045], ["Si", 0.875, 0.875, 0.3045], ["Si", 0.0, 0.0, 0.261], ["Si", 0.25, 0.25, 0.261], ["Si", 0.0, 0.5, 0.261], ["Si", 0.25, 0.75, 0.261], ["Si", 0.5, 0.0, 0.261], ["Si", 0.75, 0.25, 0.261], ["Si", 0.5, 0.5, 0.261], ["Si", 0.75, 0.75, 0.261], ["Si", 0.125, 0.375, 0.2175], ["Si", 0.375, 0.125, 0.2175], ["Si", 0.125, 0.875, 0.2175], ["Si", 0.375, 0.625, 0.2175], ["Si", 0.625, 0.375, 0.2175], ["Si", 0.875, 0.125, 0.2175], ["Si", 0.625, 0.875, 0.2175], ["Si", 0.875, 0.625, 0.2175], ["Si", 0.0, 0.25, 0.174], ["Si", 0.25, 0.0, 0.174], ["Si", 0.0, 0.75, 0.174], ["Si", 0.25, 0.5, 0.174], ["Si", 0.5, 0.25, 0.174], ["Si", 0.75, 0.0, 0.174], ["Si", 0.5, 0.75, 0.174], ["Si", 0.75, 0.5, 0.174], ["Si", 0.125, 0.125, 0.1305], ["Si", 0.375, 0.375, 0.1305], ["Si", 0.125, 0.625, 0.1305], ["Si", 0.375, 0.875, 0.1305], ["Si", 0.625, 0.125, 0.1305], ["Si", 0.875, 0.375, 0.1305], ["Si", 0.625, 0.625, 0.1305], ["Si", 0.875, 0.875, 0.1305], ["Si", 0.003, 0.9937, 0.0868], ["Si", 0.2544, 0.2534, 0.0881], ["Si", 0.0014, 0.4969, 0.0887], ["Si", 0.2564, 0.7484, 0.0819], ["Si", 0.4908, 0.0057, 0.0883], ["Si", 0.7492, 0.2501, 0.0874], ["Si", 0.5047, 0.4996, 0.0819], ["Si", 0.7505, 0.7461, 0.0862], ["Si", 0.1283, 0.3756, 0.0457], ["Si", 0.3803, 0.1387, 0.0426], ["Si", 0.1276, 0.8792, 0.038], ["Si", 0.383, 0.6227, 0.033], ["Si", 0.6426, 0.3756, 0.0382], ["Si", 0.8695, 0.1159, 0.0469], ["Si", 0.6126, 0.8744, 0.0483], ["Si", 0.873, 0.6098, 0.0433], ["Si", 0.0047, 0.237, 0.0077], ["Si", 0.2226, 0.0512, 0.9997], ["Si", 0.0042, 0.7226, 0.0017], ["Si", 0.2132, 0.5197, 0.9963], ["Si", 0.5296, 0.2412, 0.9962], ["Si", 0.7153, 0.0112, 0.0055], ["Si", 0.5292, 0.7582, 0.993], ["Si", 0.8104, 0.452, 0.9924], ["O", 0.4556, 0.8584, 0.6544], ["N", 0.5994, 0.0734, 0.6427], ["O", 0.8362, 0.4927, 0.6637], ["N", 0.0915, 0.1239, 0.9827], ["O", 0.5514, 0.3616, 0.5436], ["Si", 0.7395, 0.0854, 0.9317], ["N", 0.6811, 0.2639, 0.8172], ["O", 0.9124, 0.3426, 0.986], ["O", 0.2435, 0.1116, 0.6786], ["O", 0.8318, 0.9786, 0.627], ["N", 0.6791, 0.1185, 0.8839], ["Sc", 0.2969, 0.9217, 0.6949], ["Si", 0.6803, 0.6703, 0.5985], ["N", 0.9347, 0.6926, 0.6964], ["O", 0.0874, 0.4524, 0.6969], ["Si", 0.2206, 0.88, 0.5931], ["O", 0.674, 0.9927, 0.7824], ["Sc", 0.8183, 0.7095, 0.8294], ["O", 0.9188, 0.8524, 0.8083], ["Si", 0.8861, 0.8269, 0.5058], ["N", 0.6377, 0.1264, 0.9752], ["N", 0.4593, 0.288, 0.862], ["N", 0.2911, 0.4024, 0.7442], ["N", 0.2314, 0.4588, 0.844], ["Si", 0.1792, 0.3427, 0.5248], ["Sc", 0.0116, 0.7851, 0.7499], ["Si", 0.1392, 0.373, 0.7405], ["Sc", 0.064, 0.086, 0.7076], ["N", 0.2839, 0.7433, 0.579], ["O", 0.0819, 0.8747, 0.572], ["O", 0.1597, 0.9318, 0.7402], ["O", 0.6826, 0.5691, 0.5584], ["Sc", 0.5018, 0.1703, 0.911], ["Sc", 0.6977, 0.2536, 0.5571], ["O", 0.4612, 0.8364, 0.9553], ["O", 0.8482, 0.1963, 0.5904], ["O", 0.1754, 0.9257, 0.8337], ["Si", 0.5849, 0.369, 0.8416], ["O", 0.8264, 0.919, 0.5427], ["O", 0.194, 0.899, 0.6436], ["Si", 0.7911, 0.4664, 0.8918], ["Sc", 0.8288, 0.8426, 0.6744], ["N", 0.5211, 0.4596, 0.8009], ["O", 0.9626, 0.9293, 0.476], ["O", 0.2628, 0.8376, 0.9093], ["O", 0.4444, 0.0006, 0.8904], ["O", 0.0315, 0.9101, 0.8947], ["O", 0.4444, 0.5546, 0.5722], ["O", 0.1905, 0.372, 0.6269], ["Sc", 0.3436, 0.3963, 0.5849], ["O", 0.5925, 0.7882, 0.5813], ["Sc", 0.4171, 0.6927, 0.6228], ["Sc", 0.652, 0.4711, 0.6761], ["O", 0.8823, 0.1277, 0.9329], ["N", 0.7158, 0.4563, 0.7403], ["O", 0.5165, 0.2842, 0.6946], ["Sc", 0.5538, 0.8351, 0.7621], ["N", 0.8142, 0.713, 0.6197], ["O", 0.9656, 0.2043, 0.6678], ["Sc", 0.261, 0.1355, 0.6125], ["O", 0.6059, 0.1021, 0.5544], ["Si", 0.6063, 0.5488, 0.7647], ["Sc", 0.3646, 0.4147, 0.9114], ["Si", 0.9126, 0.6183, 0.6469], ["O", 0.6619, 0.7137, 0.9707], ["O", 0.2797, 0.7695, 0.4837], ["Si", 0.5455, 0.2205, 0.6471], ["Sc", 0.5382, 0.6244, 0.8485], ["Sc", 0.5333, 0.0748, 0.8211], ["O", 0.9148, 0.7677, 0.9608], ["O", 0.451, 0.1988, 0.7766], ["O", 0.0863, 0.1262, 0.5979], ["O", 0.1365, 0.2223, 0.7418], ["O", 0.4477, 0.0307, 0.7104], ["Sc", 0.3856, 0.8379, 0.5269], ["Sc", 0.278, 0.8274, 0.7882], ["Si", 0.7681, 0.786, 0.942], ["Sc", 0.0482, 0.533, 0.8273], ["N", 0.7876, 0.2638, 0.4939], ["O", 0.7323, 0.152, 0.7213], ["Sc", 0.1116, 0.656, 0.558], ["N", 0.4493, 0.9832, 0.4902], ["O", 0.2353, 0.452, 0.952], ["Si", 0.2782, 0.6051, 0.8538], ["Sc", 0.0087, 0.2835, 0.608], ["O", 0.7686, 0.7749, 0.4782], ["Sc", 0.9586, 0.0061, 0.5802], ["N", 0.2817, 0.251, 0.5509], ["O", 0.2161, 0.327, 0.4738], ["O", 0.3087, 0.0255, 0.9571], ["N", 0.1445, 0.6874, 0.8574], ["N", 0.645, 0.6817, 0.7938], ["Si", 0.7524, 0.0068, 0.7372], ["Sc", 0.3512, 0.2113, 0.7218], ["Si", 0.1518, 0.8326, 0.8751], ["O", 0.7522, 0.7601, 0.8917], ["Si", 0.9219, 0.3339, 0.4988], ["O", 0.5925, 0.6077, 0.6364], ["O", 0.8887, 0.5516, 0.8641], ["O", 0.9291, 0.6307, 0.7839], ["O", 0.5166, 0.5768, 0.723], ["Sc", 0.6767, 0.9574, 0.5844], ["N", 0.9002, 0.9673, 0.7231], ["N", 0.0464, 0.5759, 0.6205], ["N", 0.4612, 0.3033, 0.9536], ["O", 0.4226, 0.2461, 0.6193], ["O", 0.8344, 0.3252, 0.8832], ["O", 0.969, 0.7151, 0.522], ["Si", 0.5537, 0.5101, 0.5403], ["Sc", 0.323, 0.599, 0.7305], ["Si", 0.3724, 0.9234, 0.9263], ["O", 0.0319, 0.4207, 0.7727], ["O", 0.9406, 0.4342, 0.4624], ["O", 0.1124, 0.6302, 0.9858], ["O", 0.3835, 0.7878, 0.7349], ["N", 0.1204, 0.6122, 0.4458], ["N", 0.6632, 0.9011, 0.7056], ["O", 0.6638, 0.3061, 0.6327], ["Sc", 0.6313, 0.2788, 0.7544], ["O", 0.4445, 0.9253, 0.8026], ["Sc", 0.7969, 0.1501, 0.6547], ["O", 0.3678, 0.6737, 0.8169], ["Si", 0.153, 0.5021, 0.6513], ["N", 0.7638, 0.941, 0.9562], ["Si", 0.782, 0.2097, 0.8544], ["Sc", 0.3546, 0.3601, 0.8072], ["Si", 0.5439, 0.9646, 0.6769], ["Sc", 0.995, 0.9909, 0.834], ["O", 0.7942, 0.5014, 0.9433], ["O", 0.5286, 0.553, 0.4908], ["Sc", 0.9041, 0.5194, 0.7321], ["O", 0.1738, 0.6852, 0.7579], ["N", 0.0256, 0.3162, 0.5357], ["O", 0.8975, 0.1371, 0.8347], ["O", 0.283, 0.5794, 0.6621], ["Sc", 0.9759, 0.9882, 0.9515], ["O", 0.2071, 0.4826, 0.5432], ["N", 0.3221, 0.9889, 0.5719], ["O", 0.1077, 0.1212, 0.4505], ["N", 0.6451, 0.4815, 0.8736], ["O", 0.3906, 0.5933, 0.8906], ["Sc", 0.421, 0.1151, 0.5363], ["O", 0.6195, 0.1279, 0.451]]}, "definitions": "The barrier for holes is the channel's valence edge less the insulator's, and that for electrons is the insulator's conduction edge less the channel's. By our own rule, the glass's valence edge passes over one filled level for every 20 anions, which in oxides usually puts it 0.2 to 0.7 eV under the highest, and with nitrogen can put it further. Its conduction edge passes over up to as many empty levels that are spread over fewer than ten atoms.", "run_times": ["r²SCAN and HSE06 on the channel's crystal in our DFT code (8 atoms): 26 s on 16 vCPUs (Intel Xeon).", "melt, quench and vibrations of the glass with PET-MAD, 6 runs (112 atoms): 1,580 to 2,376 s each on 4 vCPUs (AMD EPYC, Intel Xeon).", "r²SCAN relaxation of the glass in our DFT code, 6 runs (112 atoms): 109 to 357 s each on 16 vCPUs (AMD EPYC, Intel Xeon).", "levels of the glass in our DFT code, once with HSE06 and twice with dielectric-dependent PBE0, 6 runs (112 atoms): 243 to 431 s each on 16 vCPUs (AMD EPYC, Intel Xeon).", "melt and quench of the insulator on the channel with PET-MAD, 10 runs (231 atoms): 549 to 1,728 s each on 16 vCPUs (AMD EPYC, Intel Xeon).", "r²SCAN relaxation of the stack in our DFT code, 10 runs (231 atoms): 118 to 275 s each on 16 vCPUs (AMD EPYC, Intel Xeon)."]}